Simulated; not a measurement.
{"formula": "MnGa2TeO8", "space_group": "Cmmm", "property": "infrared spectrum", "method": {"name": "r²SCAN+U (U = 1.7 eV on Mn), from the harmonic vibrations at Γ and the Born charges, with those charges from Berry phases, and with the electronic permittivity in HSE06", "program": "dft", "known_error": "In our tests of r²SCAN on 200 measured infrared and Raman lines of 41 crystals, half of the frequencies were within 1.6% and nine in ten within 7%, soft ones worst, but no intensity was compared with a measurement; none of those tests was on a magnet."}, "notes": ["In our tests HSE06's electronic permittivity was 5% below the measured one in MnO, and 7 to 25% below PBEsol+U's in four oxides.", "By symmetry, the optical modes are 5Ag + 3B1g + 4B2g + 3B3g, seen in Raman spectra alone; 6B1u + 6B2u + 5B3u, seen in infrared spectra alone; and Au, seen in neither.", "Only a few kinds of bond are examined in naming a mode's motion, so it may also stretch others.", "The magnetic order has less symmetry than the atoms, and the modes are averaged over its domains, so any splitting that it causes is left out.", "The lines are at their harmonic, transverse frequencies. Stability away from Γ wasn't calculated. Intensities are areas, averaged over directions and for a mole of the formula as it's written. A relative one has the largest as 100, and is null where symmetry forbids the line. Brackets give the direction of the field that is absorbed. Only the main shares of the kinetic energy are given.", "The values leave out spin–orbit coupling.", "The remaining notes are on the crystal's structure and ground state.", "In our tests on oxides, the gap in r²SCAN with a U missed measured ones by 0.5 eV on average, and was about as often too wide as too narrow.", "r²SCAN+U can choose the wrong magnetic order, or give one to a crystal that really has none."], "structure": {"cell": {"a": 6.274, "b": 6.585, "c": 5.929}, "sites": [["Mn", "2a", 0, 0, 0], ["Ga", "4l", 0, 0.5, 0.2403], ["Te", "2d", 0, 0, 0.5], ["O", "4g", 0.2985, 0, 0], ["O", "4h", 0.3054, 0, 0.5], ["O", "8n", 0, 0.1883, 0.2505]], "relaxed_in": "r²SCAN+U (U = 1.7 eV on Mn)", "starting_structure": "a calculated one from the Alexandria database"}, "values": {"infrared_active_lines": 17, "strongest_line_cm-1": 451, "its_intensity_km_per_mol": 3907, "total_intensity_km_per_mol": 11110, "highest_polar_longitudinal_frequency_cm-1": 825, "lines": [{"frequency_cm-1": 136, "symmetry": "B1g", "relative_intensity": null, "raman_active": true, "kinetic_energy": "O 100%"}, {"frequency_cm-1": 142, "symmetry": "B3g", "relative_intensity": null, "raman_active": true, "kinetic_energy": "Ga 100%"}, {"frequency_cm-1": 172, "symmetry": "B2g", "relative_intensity": null, "raman_active": true, "kinetic_energy": "Ga 93%"}, {"frequency_cm-1": 192, "symmetry": "B1u (∥ c)", "relative_intensity": 0, "raman_active": false, "kinetic_energy": "Ga 50%, Te 30%"}, {"frequency_cm-1": 194, "symmetry": "B2u (∥ b)", "relative_intensity": 16, "raman_active": false, "kinetic_energy": "Ga 57%, Te 29%"}, {"frequency_cm-1": 208, "symmetry": "B2u (∥ b)", "relative_intensity": 10, "raman_active": false, "kinetic_energy": "Mn 40%, Te 27%, O 24%"}, {"frequency_cm-1": 254, "symmetry": "B3u (∥ a)", "relative_intensity": 2, "raman_active": false, "kinetic_energy": "Te 47%, Mn 23%, Ga 19%"}, {"frequency_cm-1": 279, "symmetry": "B3u (∥ a)", "relative_intensity": 20, "raman_active": false, "kinetic_energy": "O 55%, Ga 30%"}, {"frequency_cm-1": 293, "symmetry": "B2u (∥ b)", "relative_intensity": 0, "raman_active": false, "kinetic_energy": "O 98%"}, {"frequency_cm-1": 299, "symmetry": "B1g", "relative_intensity": null, "raman_active": true, "kinetic_energy": "O 100%"}, {"frequency_cm-1": 311, "symmetry": "B2g", "relative_intensity": null, "raman_active": true, "kinetic_energy": "O 97%"}, {"frequency_cm-1": 331, "symmetry": "B2u (∥ b)", "relative_intensity": 5, "raman_active": false, "kinetic_energy": "O 65%, Mn 29%"}, {"frequency_cm-1": 332, "symmetry": "Au", "relative_intensity": null, "raman_active": false, "kinetic_energy": "O 100%"}, {"frequency_cm-1": 341, "symmetry": "Ag", "relative_intensity": null, "raman_active": true, "kinetic_energy": "Ga 96%"}, {"frequency_cm-1": 412, "symmetry": "B1u (∥ c)", "relative_intensity": 0, "raman_active": false, "kinetic_energy": "Mn 61%, Te 27%"}, {"frequency_cm-1": 415, "symmetry": "B1g", "relative_intensity": null, "raman_active": true, "kinetic_energy": "O 100%"}, {"frequency_cm-1": 421, "symmetry": "B3u (∥ a)", "relative_intensity": 11, "raman_active": false, "kinetic_energy": "Mn 48%, O 24%, Ga 17%"}, {"frequency_cm-1": 451, "symmetry": "B1u (∥ c)", "relative_intensity": 100, "raman_active": false, "kinetic_energy": "O 76%", "motion": "stretches Mn–O and Ga–O"}, {"frequency_cm-1": 462, "symmetry": "B2g", "relative_intensity": null, "raman_active": true, "kinetic_energy": "O 99%", "motion": "stretches Ga–O"}, {"frequency_cm-1": 490, "symmetry": "B3g", "relative_intensity": null, "raman_active": true, "kinetic_energy": "O 100%", "motion": "stretches Mn–O"}, {"frequency_cm-1": 519, "symmetry": "B3u (∥ a)", "relative_intensity": 49, "raman_active": false, "kinetic_energy": "O 89%", "motion": "stretches Mn–O and Ga–O"}, {"frequency_cm-1": 544, "symmetry": "B2u (∥ b)", "relative_intensity": 4, "raman_active": false, "kinetic_energy": "O 90%", "motion": "stretches Mn–O"}, {"frequency_cm-1": 560, "symmetry": "B1u (∥ c)", "relative_intensity": 1, "raman_active": false, "kinetic_energy": "O 91%", "motion": "stretches Ga–O"}, {"frequency_cm-1": 595, "symmetry": "B2g", "relative_intensity": null, "raman_active": true, "kinetic_energy": "O 96%", "motion": "stretches Ga–O"}, {"frequency_cm-1": 602, "symmetry": "B3g", "relative_intensity": null, "raman_active": true, "kinetic_energy": "O 100%"}, {"frequency_cm-1": 604, "symmetry": "Ag", "relative_intensity": null, "raman_active": true, "kinetic_energy": "O 99%", "motion": "stretches Mn–O"}, {"frequency_cm-1": 630, "symmetry": "B1u (∥ c)", "relative_intensity": 2, "raman_active": false, "kinetic_energy": "O 91%", "motion": "stretches Ga–O"}, {"frequency_cm-1": 633, "symmetry": "B3u (∥ a)", "relative_intensity": 41, "raman_active": false, "kinetic_energy": "O 92%", "motion": "stretches Ga–O"}, {"frequency_cm-1": 644, "symmetry": "B2u (∥ b)", "relative_intensity": 21, "raman_active": false, "kinetic_energy": "O 83%", "motion": "stretches Ga–O"}, {"frequency_cm-1": 680, "symmetry": "Ag", "relative_intensity": null, "raman_active": true, "kinetic_energy": "O 99%", "motion": "stretches Ga–O"}, {"frequency_cm-1": 719, "symmetry": "B1u (∥ c)", "relative_intensity": 2, "raman_active": false, "kinetic_energy": "O 93%", "motion": "stretches Ga–O"}, {"frequency_cm-1": 755, "symmetry": "Ag", "relative_intensity": null, "raman_active": true, "kinetic_energy": "O 98%", "motion": "stretches Ga–O and Mn–O"}, {"frequency_cm-1": 797, "symmetry": "Ag", "relative_intensity": null, "raman_active": true, "kinetic_energy": "O 100%", "motion": "stretches Ga–O"}]}, "ground_state": {"method": "r²SCAN+U", "program": "dft", "energy_above_hull_meV_per_atom": 32, "magnetic_order": "antiferromagnetic"}, "notes_on_the_results": {"notes": ["The Born charges, as means over directions and each element's atoms, are 4.21 for Mn, 3.80 for Ga, 5.38 for Te and −2.15 for O. A line's dipole needn't follow from the mean Born charges, since their principal values run from 2.29 to 5.27 for Mn, from 3.24 to 7.39 for Te and from −4.29 to −1.05 for O."]}, "run_times": {"this_property": ["r²SCAN+U finite-difference Γ-point phonons with their ground state (24 atoms, 72 k-points, spin-polarised): 3.3 min on 16 vCPUs (AMD EPYC).", "r²SCAN+U single point with Berry-phase polarisation, 22 runs (24 atoms, 112 k-points, spin-polarised): 18 to 60 s each on 16 vCPUs, summing to 14 min.", "HSE06 single point (24 atoms, 16 k-points, spin-polarised): 34 s on 16 vCPUs (Intel Xeon).", "HSE06 DFPT permittivity and Born charges with their ground state (24 atoms, 16 k-points, further k-points of its own for the field's response, spin-polarised): 10 min on 16 vCPUs (AMD EPYC).", "Together these used 7.4 vCPU-hours."]}}